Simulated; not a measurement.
{"formula": "Sr2CoO3Cl", "space_group": "P2_1/m", "property": "orbital make-up of the electronic states", "method": {"name": "r²SCAN+U (U = 2.3 eV on Co), with Löwdin's projections of the states", "program": "our DFT code", "known_error": "In our tests on eleven compounds of Cr to Ni, VASP's U, which acts on other orbitals than our DFT code's, gave the d states 1 to 9 points more of the valence edge, in one made the lowest empty state another band's, and moved the d states' centre up by up to 0.4 eV and the anion's p down by up to 0.6 in the five where those were compared, while another choice of orbitals often changes a share by 10 to 60% of itself."}, "notes": ["Our DFT code projects the states on free atoms' orbitals, made orthogonal by Löwdin's method, and our own script averages over energy, so counts and shares are approximate.", "A shell's centre is the mean energy of the middle 80% of its filled states, over all its element's atoms, and its marks are the means around their 10% and 90% points. Its count includes its share of the bonds, so a formally empty shell has one too.", "What a shell has below the lowest energy that is counted, as in the 2s bands of N, O and F, is left out, so its count can be short.", "Energies are from the valence-band top, and states are counted down to −12 eV. A shell may have gaps between its marks, so its centre is a mean and needn't be a level. Weight in a distant band can pull a mark far out, and the centre too.", "The U lowers the filled states of the shell that it acts on and raises the empty ones, so these figures depend on its size.", "The shares of the highest filled and the lowest empty state are means over any states that are degenerate with them. Those within 0.3 eV can differ, since a flatter band nearby can outweigh that state.", "The rest of the states lies in shells that aren't named, such as most elements' outer s, or in no orbital, as between the atoms. Most metals' empty p shells aren't projected on, so their neighbours' counts and shares take in part of that weight.", "The empty d shell of Sr is projected on for the shares, and not for the counts.", "The d shell of Sr is wide enough to take in part of the neighbours' states, so its weight in the filled states can be too high.", "The remaining notes are on the crystal's structure and ground state.", "A real form can lie above another if it is made at high pressure or temperature. DFT can also misrank two forms, as r²SCAN puts rutile above anatase, and hcp Co above bcc.", "In our tests on oxides, the gap in r²SCAN with a U missed measured ones by 0.5 eV on average, and was about as often too wide as too narrow.", "r²SCAN+U can choose the wrong magnetic order, or give one to a crystal that really has none.", "With a U, an order of the d orbitals can distort a crystal far more than it really does."], "caution": "The crystal's structure or ground state is in some doubt; see the notes after the results.", "values": {"filled_shells": {"Co 3d": {"electrons_per_atom": 6.9, "centre_eV": -4.51, "lower_mark_eV": -6.3, "upper_mark_eV": -0.9}, "O 2p": {"electrons_per_atom": 5.2, "centre_eV": -2.24, "lower_mark_eV": -4.7, "upper_mark_eV": -0.7}, "Cl 3p": {"electrons_per_atom": 5.7, "centre_eV": -2.96, "lower_mark_eV": -3.9, "upper_mark_eV": -2.1}}, "shares_within_0.3_eV_of_the_valence_band_top_percent": {"O 2p": 63, "Co 3d": 31, "Sr 4d": 2, "Cl 3p": 1, "the rest": 3}, "shares_within_0.3_eV_of_the_conduction_band_bottom_percent": {"Co 3d": 71, "O 2p": 24, "Sr 4d": 2, "the rest": 3}, "shares_of_the_highest_filled_state_percent": {"O 2p": 67, "Co 3d": 29, "Sr 4d": 1, "Cl 3p": 1, "the rest": 2}, "shares_of_the_lowest_empty_state_percent": {"Co 3d": 74, "O 2p": 21, "Sr 4d": 2, "the rest": 3}}, "structure": {"cell": {"a": 3.866, "b": 3.973, "c": 14.305, "beta": 90.62}, "sites": [["Sr", "2e", 0.2423, 0.25, 0.342], ["Sr", "2e", 0.2432, 0.25, 0.0987], ["Co", "2e", 0.2637, 0.25, 0.797], ["O", "2e", 0.2387, 0.25, 0.9258], ["O", "2e", 0.7365, 0.25, 0.2252], ["O", "2e", 0.7548, 0.25, 0.7702], ["Cl", "2e", 0.2532, 0.25, 0.5771]], "relaxed_in": "r²SCAN+U (U = 2.3 eV on Co)", "starting_structure": "a measured one from the Crystallography Open Database"}, "ground_state": {"method": "r²SCAN+U", "program": "our DFT code", "energy_above_hull_meV_per_atom": 7, "magnetic_order": "antiferromagnetic"}, "notes_on_the_results": {"notes": ["The remaining notes are on the crystal's structure and ground state.", "The crystal's relaxation began in space group P4/nmm with 14 atoms in the primitive cell, and didn't keep that symmetry.", "The crystal lies 7 meV per atom above another structure of this formula, one from our own calculations in space group Ibca.", "The electrons with a U may settle in several states, and this is the lowest that a search found in this cell."]}, "run_times": {"this_property": ["Our DFT code, r²SCAN+U single point with density of states, 2 runs (28 atoms, 75 k-points, 400-point k-mesh for the density of states, spin-polarised): 4.0 to 6.0 min each on 16 vCPUs (AMD EPYC).", "Of these, the runs added for the analysis of the shells (methods run: r²SCAN+U) used 65 vCPU-minutes.", "Of these, the runs added for the analysis of the band edges (methods run: r²SCAN+U) used 96 vCPU-minutes.", "A calculation may also rest on runs that weren't added for it."]}}